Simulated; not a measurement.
{"formula": "FeVO4", "space_group": "Imma", "property": "electric field gradients and quadrupole couplings", "method": {"name": "r²SCAN+U (U = 2.5 eV on Fe and 1 eV on V)", "program": "dft", "known_error": "In our tests on 74 crystals, none a known magnet or with a U, 83 quadrupole couplings lay typically 10% from the measured ones, but small ones can be far off, and in four salts with nearly degenerate d orbitals Fe's Mössbauer splittings were mostly 1.6 to 3 times too large."}, "notes": ["The gradients are for atoms at rest. Vzz is the tensor's principal value of largest size. A coupling is the size of eQVzz/h, for the isotope's tabulated quadrupole moment Q (Stone, IAEA, INDC(NDS)-0833, 2021). A site's number counts its element's sites in the structure's order.", "The gradients are those of the magnetic state, whose order, uneven filling of the orbitals or slight distortion can give a site a gradient or an asymmetry that the structure's symmetry forbids. Where it makes a site's atoms differ, the largest is given. An NQR line leaves out the hyperfine field of that order, which would split it.", "The remaining notes are on the crystal's structure and ground state.", "In our tests on oxides, the gap in r²SCAN with a U missed measured ones by 0.5 eV on average, and was about as often too wide as too narrow.", "r²SCAN+U can choose the wrong magnetic order, or give one to a crystal that really has none."], "caution": "Some of these results are doubtful; see the notes after them.", "structure": {"cell": {"a": 6.064, "b": 6.099, "c": 6.791}, "sites": [["Fe", "4c", 0.25, 0.25, 0.25], ["V", "4e", 0, 0.25, 0.7016], ["O", "8h", 0, 0.0393, 0.2278], ["O", "8i", 0.2208, 0.25, 0.5519]], "relaxed_in": "r²SCAN+U (U = 2.5 eV on Fe and 1 eV on V)", "starting_structure": "a calculated one from the Alexandria database"}, "values": {"sites": {"Fe": {"Vzz_1e21_V_per_m2": 4.02, "asymmetry": 0.86}, "V": {"Vzz_1e21_V_per_m2": -8.01, "asymmetry": 0.53, "Vzz_axis": "along b", "isotope": "51V", "quadrupole_coupling_size_MHz": 10.1, "highest_NQR_line_MHz": 2.1}, "O1": {"Vzz_1e21_V_per_m2": -5.08, "asymmetry": 0.56, "isotope": "17O", "quadrupole_coupling_size_MHz": 3.14, "highest_NQR_line_MHz": 0.894}, "O2": {"Vzz_1e21_V_per_m2": -3.24, "asymmetry": 0.77, "isotope": "17O", "quadrupole_coupling_size_MHz": 2.0, "highest_NQR_line_MHz": 0.55}}}, "ground_state": {"method": "r²SCAN+U", "program": "dft", "energy_above_hull_meV_per_atom": 38, "magnetic_order": "antiferromagnetic"}, "notes_on_the_results": {"notes": ["By Löwdin's projections, V's d orbitals hold 3.18 electrons, and dxy + dx²−y² − (dxz + dyz)/2 − dz² is −0.05, with z along the axis of Vzz. These counts move charge from anions to cations, so they compare only between sites with like neighbours, and to about 0.03 electron. A positive imbalance makes Vzz more positive, but uneven p orbitals, which aren't counted, often outweigh it.", "Where the asymmetry is near 1, Vzz's sign and axis say little.", "The remaining notes are on the crystal's structure and ground state.", "Another structure of this formula, a measured one (COD 1525160) in space group P-1, lies 38 meV per atom below the crystal."]}, "run_times": {"this_property": ["r²SCAN+U single point with electric field gradients (12 atoms, 288 k-points, spin-polarised): 22 s on 16 vCPUs (Intel Xeon).", "r²SCAN+U single point (12 atoms, 288 k-points, spin-polarised): 36 s on 16 vCPUs (Intel Xeon).", "Together these used 15 vCPU-minutes."]}}